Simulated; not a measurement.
{"series": "A free film of polar orthorhombic (Pca2₁) Hf0.5Zr0.5O2 with (001) faces, 6 layers of cations thick, at its crystal's own lattice, with n × (F⁻ added on the polarisation's positive face and O replaced by F on its negative one) in the cell", "what_changes": "the number n", "about": "These values are gathered from the members' own records, and the series may have further members that aren't given here. A pair of members is compared in the methods that have both. The methods disagree on it if two put it in opposite orders, each by more than any stated margin, and it's otherwise too close to tell if one is within that margin. Signs are counted likewise. A percentage is null where the mean size is within the margin. Agreement between methods doesn't show that they're right.", "quantities": [{"quantity": "the film's energy over the compound's usual crystal, against free HF and H2O at 0 K, in meV per cation", "methods_and_checks": ["Single points, in VASP unless another code is named, on r²SCAN+rVV10 structures that the learned potential PET-MAD searched, at 0 K with static nuclei. One-shot HSE06 is HSE06's energy and levels on r²SCAN+rVV10's orbitals, without self-consistency. It hasn't been checked against measurements. A search with twice the effort, from another seed, found a lower form, by over 0.02 J/m², in 3 of 34 films with an ending or moved ions that keep their phase. The largest gain was 0.09 J/m², or 8% of their mean surface energy. The records give the forms so found, but a film with no such start may have missed as much."], "members": [{"member": "n = 1", "r²SCAN+rVV10": 388.6, "r²SCAN": 346.3, "PBEsol": 338.6, "LDA": 365.5, "one-shot HSE06": 341.7, "HSE06": 341.5}, {"member": "n = 2", "note": "It has left its phase, as it was cut, and its middle fits the monoclinic (P2₁/c) crystal.", "r²SCAN+rVV10": 32.7, "r²SCAN": -16.7, "PBEsol": 3.9, "LDA": 13.4, "one-shot HSE06": -13.9, "HSE06": -14.4}], "agreement": {"margin": 3.0, "all methods": {"on_each_member's_sign": {"agree": 1, "disagree": 1}, "on_each_pair's_order": {"agree": 1, "disagree": 0}}, "r²SCAN against r²SCAN+rVV10": {"on_each_member's_sign": {"agree": 1, "disagree": 1}, "on_each_pair's_order": {"agree": 1, "disagree": 0}, "mean_difference": -45.9, "mean_absolute_difference_as_percent_of_the_mean_size": 21.8, "mean_absolute_difference_in_changes_between_members_as_percent_of_their_mean_size": 2.0}, "PBEsol against r²SCAN+rVV10": {"on_each_member's_sign": {"agree": 2, "disagree": 0}, "on_each_pair's_order": {"agree": 1, "disagree": 0}, "mean_difference": -39.4, "mean_absolute_difference_as_percent_of_the_mean_size": 18.7, "mean_absolute_difference_in_changes_between_members_as_percent_of_their_mean_size": 6.0}, "LDA against r²SCAN+rVV10": {"on_each_member's_sign": {"agree": 2, "disagree": 0}, "on_each_pair's_order": {"agree": 1, "disagree": 0}, "mean_difference": -21.2, "mean_absolute_difference_as_percent_of_the_mean_size": 10.1, "mean_absolute_difference_in_changes_between_members_as_percent_of_their_mean_size": 1.1}, "one-shot HSE06 against r²SCAN+rVV10": {"on_each_member's_sign": {"agree": 1, "disagree": 1}, "on_each_pair's_order": {"agree": 1, "disagree": 0}, "mean_difference": -46.8, "mean_absolute_difference_as_percent_of_the_mean_size": 22.2, "mean_absolute_difference_in_changes_between_members_as_percent_of_their_mean_size": 0.1}, "HSE06 against r²SCAN+rVV10": {"on_each_member's_sign": {"agree": 1, "disagree": 1}, "on_each_pair's_order": {"agree": 1, "disagree": 0}, "mean_difference": -47.1, "mean_absolute_difference_as_percent_of_the_mean_size": 22.4, "mean_absolute_difference_in_changes_between_members_as_percent_of_their_mean_size": 0.0}}}, {"quantity": "the film's gap, in eV", "methods_and_checks": ["Single points, in VASP unless another code is named, on r²SCAN+rVV10 structures that the learned potential PET-MAD searched, at 0 K with static nuclei. One-shot HSE06 is HSE06's energy and levels on r²SCAN+rVV10's orbitals, without self-consistency. The crystals' ionisation energies in HSE06, one-shot or self-consistent, against 9 from photoemission on oxides and GaN: 7% off on average (our mark is 10%), and 3 are too large in size; the changes between them are 71% off (mark 50%), and 24 of 27 go the right way. This missed our marks. A search with twice the effort, from another seed, found a lower form, by over 0.02 J/m², in 3 of 34 films with an ending or moved ions that keep their phase. The largest gain was 0.09 J/m², or 8% of their mean surface energy. The records give the forms so found, but a film with no such start may have missed as much. One-shot gaps are wider than self-consistent ones by 10% in TiO2, 32% in CeO2, and within 5% of them in our other compounds that had both."], "members": [{"member": "n = 1", "r²SCAN+rVV10": 3.72, "one-shot HSE06": 4.97, "HSE06": 4.93}, {"member": "n = 2", "note": "It has left its phase, as it was cut, and its middle fits the monoclinic (P2₁/c) crystal.", "r²SCAN+rVV10": 4.31, "one-shot HSE06": 5.52, "HSE06": 5.41}], "agreement": {"margin": 0.05, "all methods": {"on_each_member's_sign": {"agree": 2, "disagree": 0}, "on_each_pair's_order": {"agree": 1, "disagree": 0}}, "one-shot HSE06 against r²SCAN+rVV10": {"on_each_member's_sign": {"agree": 2, "disagree": 0}, "on_each_pair's_order": {"agree": 1, "disagree": 0}, "mean_difference": 1.23, "mean_absolute_difference_as_percent_of_the_mean_size": 30.6, "mean_absolute_difference_in_changes_between_members_as_percent_of_their_mean_size": 6.8}, "HSE06 against r²SCAN+rVV10": {"on_each_member's_sign": {"agree": 2, "disagree": 0}, "on_each_pair's_order": {"agree": 1, "disagree": 0}, "mean_difference": 1.16, "mean_absolute_difference_as_percent_of_the_mean_size": 28.8, "mean_absolute_difference_in_changes_between_members_as_percent_of_their_mean_size": 18.6}}}, {"quantity": "the vacuum's level beside the polarisation's negative face, over that beside its positive one, in eV", "methods_and_checks": ["Single points, in VASP unless another code is named, on r²SCAN+rVV10 structures that the learned potential PET-MAD searched, at 0 K with static nuclei. One-shot HSE06 is HSE06's energy and levels on r²SCAN+rVV10's orbitals, without self-consistency. It hasn't been checked against measurements. A search with twice the effort, from another seed, found a lower form, by over 0.02 J/m², in 3 of 34 films with an ending or moved ions that keep their phase. The largest gain was 0.09 J/m², or 8% of their mean surface energy. The records give the forms so found, but a film with no such start may have missed as much."], "members": [{"member": "n = 1", "r²SCAN+rVV10": 0.94, "r²SCAN": 0.94, "PBEsol": 0.88, "LDA": 0.9}, {"member": "n = 2", "note": "It has left its phase, as it was cut, and its middle fits the monoclinic (P2₁/c) crystal.", "r²SCAN+rVV10": -0.01, "r²SCAN": -0.01, "PBEsol": -0.01, "LDA": -0.01}], "agreement": {"margin": 0.05, "all methods": {"on_each_member's_sign": {"agree": 1, "disagree": 0, "too_close_to_tell": 1}, "on_each_pair's_order": {"agree": 1, "disagree": 0}}, "r²SCAN against r²SCAN+rVV10": {"on_each_member's_sign": {"agree": 1, "disagree": 0, "too_close_to_tell": 1}, "on_each_pair's_order": {"agree": 1, "disagree": 0}, "mean_difference": 0.0, "mean_absolute_difference_as_percent_of_the_mean_size": 0.0, "mean_absolute_difference_in_changes_between_members_as_percent_of_their_mean_size": 0.0}, "PBEsol against r²SCAN+rVV10": {"on_each_member's_sign": {"agree": 1, "disagree": 0, "too_close_to_tell": 1}, "on_each_pair's_order": {"agree": 1, "disagree": 0}, "mean_difference": -0.03, "mean_absolute_difference_as_percent_of_the_mean_size": 6.3, "mean_absolute_difference_in_changes_between_members_as_percent_of_their_mean_size": 6.3}, "LDA against r²SCAN+rVV10": {"on_each_member's_sign": {"agree": 1, "disagree": 0, "too_close_to_tell": 1}, "on_each_pair's_order": {"agree": 1, "disagree": 0}, "mean_difference": -0.02, "mean_absolute_difference_as_percent_of_the_mean_size": 4.2, "mean_absolute_difference_in_changes_between_members_as_percent_of_their_mean_size": 4.2}}}]}